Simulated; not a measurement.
{"formula": "Ca2CuO2Br2", "space_group": "I4/mmm", "property": "relaxed structure and formation energy", "method": {"name": "r²SCAN+rVV10", "program": "dft", "known_error": "On layered crystals in our tests, it missed measured formation enthalpies by 0.08 eV per atom and volumes by 1.9% on average. Its competing phases and elements may have used any of our builds. Put on one zero, their energies agreed within 0.13 meV per atom in nine of ten, but about one magnetic run in fifty ended in another state."}, "notes": ["A learned potential took the relaxation's first steps, and DFT finished it. No distortion of lower symmetry was looked for, except any that an order of spins or orbitals brings, so the crystal may be unstable against one.", "The hull is built from a list of measured and predicted phases of these elements, in the same method. Most of those were relaxed by a learned potential and then loosely by DFT, which in a few left the potential's cell as it was.", "In our tests the cohesive energies of 22 transition metals missed by 0.4 eV per atom on average, and a compound carries its elements' errors in proportion.", "The formation energy is relative to fcc Ca, fcc Cu, O₂ molecules and solid Br₂.", "Our list of phases has no other structure of this formula, so none was compared.", "Its gap is called direct or indirect in the zone of the magnetic cell, which is twice as large as the crystal's primitive cell and folds its bands.", "Without a U, the gap in r²SCAN+rVV10 of a compound with moments on an open d shell can be several times too narrow.", "r²SCAN+rVV10 can choose the wrong magnetic order, or give one to a crystal that really has none."], "values": {"formation_energy_eV_per_atom": -2.199, "energy_above_hull_meV_per_atom": 0, "cohesive_energy_eV_per_atom": 4.66, "band_gap_eV": 0.71, "gap_is_direct": false, "least_direct_gap_eV": 1.2, "density_g_per_cm3": 4.38, "volume_Å3_per_atom": 18.16, "magnetic_order": "antiferromagnetic", "kind_of_order_is_decided_in_this_method": true, "net_moment_μB_per_formula_unit": 0.0, "dimensions_of_bonding": 2, "is_polar": false, "nearest_neighbours_Å": {"Cu–O": 1.92, "Ca–O": 2.47, "Cu–Br": 2.95}, "neighbours": {"Ca": "4 O at 2.47 Å and 4 Br at 3.06 Å [CaO₄Br₄ square antiprism]", "Cu": "4 O at 1.92 Å and 2 Br at 2.95 Å [CuO₄Br₂ octahedron, uneven bonds]", "O": "2 Cu at 1.92 Å (180° apart) and 4 Ca at 2.47 Å", "Br": "1 Cu at 2.95 Å and 4 Ca at 3.06 Å"}, "shortest_distances_of_other_pairs_Å": {"Ca–Ca": 3.09, "Ca–Cu": 3.13, "Cu–Cu": 3.84}, "lowest_mixture_of_other_formulas": [{"formula": "Ca3Cu2O4Br2", "space_group": "I4/mmm", "share_of_atoms": 0.786, "formation_energy_eV_per_atom": -2.154, "structure_is_from": "the Materials Project"}, {"formula": "CaBr2", "space_group": "R-3m", "share_of_atoms": 0.214, "formation_energy_eV_per_atom": -2.298, "structure_is_from": "Alexandria"}], "energy_above_that_mixture_meV_per_atom": -15}, "measured": ["Measured at an unlisted temperature: a = 3.875 Å and c = 17.264 Å (Grande and Müller-Buschbaum, Zeitschrift für anorganische und allgemeine Chemie, 1977; COD 2002175). The relaxed volume is 1.9% smaller. In the measured cell, the relaxed fractional coordinates put every atom within 0.02 Å of its measured place.", "Measured: volume 18.52 Å³/atom (diffraction)."], "structure": {"cell": {"a": 3.844, "c": 17.205}, "sites": [["Ca", "4e", 0, 0, 0.4102], ["Cu", "2a", 0, 0, 0], ["O", "4c", 0, 0.5, 0], ["Br", "4e", 0, 0, 0.1715]], "relaxed_in": "r²SCAN+rVV10", "before_relaxation": {"source": "a measured one from the Crystallography Open Database", "space_group": "I4/mmm", "cell": {"a": 3.875, "c": 17.264}, "sites": [["Ca", "4e", 0, 0, 0.4097], ["Cu", "2a", 0, 0, 0], ["O", "4c", 0, 0.5, 0], ["Br", "4e", 0, 0, 0.1707]]}}, "notes_on_the_results": {"notes": ["Through its 4 O and 4 Br, Ca shares faces with 5 Ca and 4 Cu, and corners with 8 Ca. Through its 4 O and 2 Br, Cu shares faces with 8 Ca, and corners with 4 Cu (Cu–O–Cu 180°).", "The strongest bonds, judged by their lengths, form layers, and the shortest contact between those is Br–Br at 3.83 Å.", "The CaBr₂ in the mixture lies 7 meV per atom below a measured form, which is in space group Pnnm (COD 4031227).", "The relaxed crystal is itself among the listed phases, one from the Materials Project, and the Materials Project or the COD lists a sample in its space group."]}, "run_times": {"relaxation_and_ground_state": ["r²SCAN+rVV10 single point, 5 runs: from 6 s (7 atoms, 72 k-points, spin-polarised) to 9 s (14 atoms, 100 k-points, spin-polarised, light settings) on 4 vCPUs (AMD EPYC), summing to 35 s.", "r²SCAN+rVV10 single point, 2 runs (14 atoms, 100 k-points, spin-polarised, light settings): 7 to 9 s each on 16 vCPUs (AMD EPYC).", "r²SCAN+rVV10 relaxation, 4 runs (spin-polarised): from 11 s (7 atoms, 675 k-points, 4 steps) to 14 s (14 atoms, 200 k-points, 4 steps) on 16 vCPUs (AMD EPYC), summing to 53 s.", "r²SCAN+rVV10 single point (7 atoms, 72 k-points, spin-polarised): 7 s on 4 vCPUs (AMD EPYC).", "r²SCAN+rVV10 relaxation (7 atoms, 400 k-points, spin-polarised, 7 steps): 14 s on 16 vCPUs (AMD EPYC).", "r²SCAN+rVV10 single point with band energies, 2 runs (14 atoms, 200 k-points, spin-polarised): 14 s (bands at 38 k-points) and 25 s (bands at 110 k-points) on 16 vCPUs (AMD EPYC).", "Together these used 35 vCPU-minutes."]}}